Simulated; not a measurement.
{"formula": "Rb2Pu2O5", "space_group": "P4/mmm", "property": "relaxed structure and formation energy", "method": {"name": "r²SCAN", "program": "dft", "known_error": "On compounds of Pa to Cm in our tests, with or without rVV10, it missed over 50 measured formation enthalpies by 0.07 to 0.08 eV per atom and 147 volumes by 2.2% on average."}, "notes": ["A learned potential took the relaxation's first steps, and DFT finished it. No distortion of lower symmetry was looked for, except any that an order of spins or orbitals brings, so the crystal may be unstable against one.", "The values with spin–orbit coupling rest on a further run, with no atom moved and the spins started along c. All the others leave it out. With Pa to Cm we haven't tested the coupling's effect on the formation energy against measurement, and it can differ much between functionals and between programs.", "The hull is built from a list of measured and predicted phases of these elements, in the same method. Most of those were relaxed by a learned potential and then loosely by DFT, which in a few left the potential's cell as it was.", "In our tests the cohesive energies of Th to Cm missed by up to 1 eV per atom.", "The density takes Pu's mass number as 244.", "A label such as Rb1 counts that element's sites, in the structure's order.", "The formation energy is relative to bcc Rb, distorted δ-Pu (not its usual form, antiferromagnetic in r²SCAN, unlike the real metal) and O₂ molecules.", "Our list of phases has no other structure of this formula, so none was compared.", "The relaxed crystal is itself among the listed phases, one from the Materials Project.", "A partly filled 5f shell has several states in r²SCAN, and a calculation can end in one that is up to 0.1 eV per atom above the lowest, with another gap and another ranking of the magnetic orders.", "The moments on plutonium are the spins alone, without the orbital moment, which opposes the spin and is usually as large or larger. The real moments on plutonium, and their order, may be quite different, or they may vanish.", "Plutonium has no stable isotope, so this crystal is radioactive.", "Its gap is called direct or indirect in the zone of the magnetic cell, which is twice as large as the crystal's primitive cell and folds its bands. r²SCAN puts the filled 5f levels of plutonium too high and the empty ones too low, so the real gap may be much wider than r²SCAN's, as it was by 1.5 to 2 eV in our tests of three dioxides.", "Its two gaps alone don't show whether spin–orbit coupling has inverted the bands.", "With spin–orbit coupling a gap in r²SCAN is usually too narrow, unless the bands are inverted, so it needn't be nearer the real one than the gap without.", "r²SCAN can choose the wrong magnetic order, or give one to a crystal that really has none."], "caution": "Some of these results are doubtful; see the notes after them.", "structure": {"cell": {"a": 4.316, "c": 9.051}, "sites": [["Rb", "1a", 0, 0, 0], ["Rb", "1b", 0, 0, 0.5], ["Pu", "2h", 0.5, 0.5, 0.2368], ["O", "1c", 0.5, 0.5, 0], ["O", "4i", 0, 0.5, 0.2709]], "relaxed_in": "r²SCAN", "before_relaxation": {"source": "a calculated one from the Materials Project", "space_group": "P4/mmm", "cell": {"a": 4.305, "c": 9.02}, "sites": [["Rb", "1a", 0, 0, 0], ["Rb", "1b", 0, 0, 0.5], ["Pu", "2h", 0.5, 0.5, 0.2371], ["O", "1c", 0.5, 0.5, 0], ["O", "4i", 0, 0.5, 0.2701]]}}, "values": {"formation_energy_eV_per_atom": -2.716, "energy_above_hull_meV_per_atom": 127, "cohesive_energy_eV_per_atom": 5.18, "band_gap_eV": 0.27, "gap_is_direct": false, "least_direct_gap_eV": 0.5, "density_g_per_cm3": 7.28, "volume_Å3_per_atom": 18.73, "magnetic_order": "antiferromagnetic", "kind_of_order_is_decided_in_this_method": true, "net_moment_μB_per_formula_unit": 0.0, "formation_energy_with_spin_orbit_eV_per_atom": -2.748, "band_gap_with_spin_orbit_eV": 0.08, "dimensions_of_bonding": 3, "is_polar": false, "nearest_neighbours_Å": {"Pu–O": 2.14, "Rb–O": 2.99}, "neighbours": {"Rb1": "12 O (4 at 3.05 and 8 at 3.27 Å) [RbO₁₂ cuboctahedron]", "Rb2": "8 O at 2.99 Å [distorted RbO₈ cube]", "Pu": "5 O (1 at 2.14 and 4 at 2.18 Å) [PuO₅ square pyramid]", "O1": "2 Pu at 2.14 Å (180° apart) and 4 Rb at 3.05 Å", "O2": "2 Pu at 2.18 Å (164° apart) and 4 Rb (2 at 2.99 and 2 at 3.27 Å)"}, "shortest_distances_of_other_pairs_Å": {"Rb–Pu": 3.73}, "lowest_mixture_of_other_formulas": [{"formula": "Rb2PuO3", "space_group": "C2/m", "share_of_atoms": 0.667, "formation_energy_eV_per_atom": -2.475, "structure_is_by_analogy": true}, {"formula": "PuO2", "space_group": "Fm-3m", "share_of_atoms": 0.333, "formation_energy_eV_per_atom": -3.581, "structure_is_from": "the Materials Project"}], "energy_above_that_mixture_meV_per_atom": 127}, "notes_on_the_results": {"notes": ["Through its 5 O, Pu shares corners with 5 Pu (Pu–O–Pu 164 to 180°). That count leaves out Rb.", "A distortion to a lower symmetry shifts atoms by up to 0.06 Å, which is averaged out in the structure that is given."]}, "run_times": {"relaxation_and_ground_state": ["The learned potential PET-OMat, first guess at the structure, which DFT may not use (9 atoms): 8 s on 4 vCPUs (AMD EPYC).", "r²SCAN single point, 31 runs (spin-polarised): from 11 s (9 atoms, 64 k-points) to 2.1 min (9 atoms, 216 k-points) on 4 vCPUs, summing to 22 min.", "r²SCAN single point, 2 runs (18 atoms, spin-polarised): 23 s (108 k-points) and 50 s (128 k-points) on 16 vCPUs.", "r²SCAN relaxation, 5 runs (spin-polarised): from 22 s (9 atoms, 216 k-points, 2 steps) to 80 s (9 atoms, 120 k-points, 8 steps) on 16 vCPUs, summing to 3.8 min.", "r²SCAN single point with band energies, 3 runs (18 atoms, spin-polarised): from 27 s (32 k-points, bands at 15 k-points) to 4.2 min (128 k-points, bands at 96 k-points) on 16 vCPUs (Intel Xeon), summing to 5.8 min.", "r²SCAN+SOC single point with band energies, 2 runs (18 atoms, 32 k-points): 3.0 min (bands at 15 k-points) and 13 min (with a search for the band edges over many further k-points) on 16 vCPUs (Intel Xeon).", "Together these used 8.7 vCPU-hours."]}}